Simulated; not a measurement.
{"material": "amorphous SiO₂/largely crystalline HfO₂ with an oxide layer of 50% Mg and 50% Sc", "family": "dipole layers between amorphous silica and largely crystalline hafnia", "design": {"dopant": "Sc", "codopant": "Mg", "share": 50}, "added_cations_1e14_per_cm2": {"Mg": 3.63, "Sc": 3.63}, "method": "Learned potentials made this structure. NEP89 quenched the two films, and PET-MAD relaxed them, and then, with every mass set to 25 u, melted the middle of the stack at 5000 K, held it at 3200 K for 4.5 ps, cooled it to 1400 K in 9 ps and then to 100 K, and relaxed it. r²SCAN at 500 eV (PAW, Γ point, dipole correction) then relaxed it for up to 12 steps, towards 0.12 eV/Å. Atoms tagged 0 stayed where the potentials put them, and those tagged 2 moved as one body. The undoped stacks' and crystalline oxides' values were calculated beforehand in the DFT code, with the same PAW files. A threshold shift is the vacuum step of a blank, which is the same stack with a layer of HfO₂, less this stack's.", "check_against_measurements": "This method missed its check: for six elements, differences between mean shifts were 0.32 V off, where 0.25 was allowed and predicting no change gives 0.44. That supports a large change's direction, and not its size. The other quantities are unchecked. Measured with Sc alone, in other stacks: −0.05 V for a whole film of its oxide, with fixed charge taken out (Adachi et al., ECS Transactions 11(4), 157, 2007).", "limits": "There is no silicon channel, gate metal or fixed charge, and the layer was put at the interface by hand. The potentials have no explicit long-range electrostatics. PET-MAD's energies favour large dipoles more than r²SCAN's do, so it probably exaggerates differences between layers. The slab's free faces can set its gap. The melt's height is fixed by an assumed volume for each oxide, which the added thickness mostly repeats.", "note": "This is one small glass. Its step scatters from glass to glass by 0.6 to 1.2 V, depending on the layer, so only the mean of many is a prediction. A state's shares are as the DFT code divides it among the atoms, and another division would give other shares.", "zero_of_the_shifts": "The blank only adds HfO₂ to HfO₂, which should shift nothing, yet its vacuum step lies 0.26 ± 0.05 V from that of the stack with no layer, for an unknown cause. So the zero of these shifts is unsure by about that much, and those from the blank were mostly more negative than the measured ones.", "threshold_shift_of_all_cells_V": {"mean": -0.277, "standard_error": 0.072, "cells": 128, "mean_from_the_stack_with_no_layer": -0.012}, "r2SCAN": {"vacuum_step_hafnia_less_silica_eV": -0.496, "slab_gap_eV": 4.47, "highest_filled_state_shares": {"O": 0.95, "Si": 0.0, "Hf": 0.04, "Sc": 0.0, "Mg": 0.0}, "lowest_empty_state_shares": {"O": 0.43, "Si": 0.02, "Hf": 0.5, "Sc": 0.03, "Mg": 0.02}, "threshold_shift_V": -1.358, "largest_force_left_eV_per_angstrom": 0.087, "dopants": {"Mg": {"effective_coordination_number": 4.19, "oxygen_bond_angstrom": 2.004, "share_of_its_oxygens_on_Si": 0.41, "share_of_its_oxygens_on_Hf": 0.71}, "Sc": {"effective_coordination_number": 4.25, "oxygen_bond_angstrom": 2.021, "share_of_its_oxygens_on_Si": 0.29, "share_of_its_oxygens_on_Hf": 0.71}}, "Si_O_Si_bridges": 41, "oxygens_on_one_Si": 14, "O_O_bonds": 0}, "structure_from_the_learned_potentials": {"cell_angstrom": [10.5, 10.5, 28.0], "elements": "O O O O O O O O O O Si O O Si O Si O Si Si Si O O Si O Si Si O O O O O O O O O Si Si Si Si O O O O Si Si Si Si O O O O O O Si O Si Si Si O Si Si O O O Si O O O O O O O Hf O O Hf O O O Hf Hf O Hf O Hf Hf Hf Hf O Hf O O Hf O O O Hf Hf Hf O O O O O O O O O O O O Hf Hf O Hf Hf O O O Hf O O Hf O O O O O Hf O O O O O O Hf O O Hf O O O O Hf Sc O O O Mg O O O Mg Mg O Sc Sc O O O Mg Sc", "tags": "000000101001100110010111001110000001011111110011010100101011101010111111111211222211112211212122112222211112221211221211111121212122122122112222111111111111111111", "positions_angstrom": [[5.554, 1.892, 6.029], [6.562, 4.452, 5.521], [10.26, 9.547, 7.466], [0.335, 1.472, 8.585], [4.855, 10.169, 7.394], [3.696, 0.195, 5.053], [0.678, 5.441, 12.783], [0.95, 10.071, 5.14], [1.131, 7.946, 11.966], [6.982, 8.707, 7.494], [5.445, 3.518, 6.323], [2.924, 3.666, 11.621], [4.471, 0.445, 11.472], [2.313, 3.588, 5.957], [0.058, 5.784, 7.732], [3.823, 6.543, 9.338], [9.496, 9.907, 15.848], [0.138, 5.9, 6.118], [1.889, 1.726, 8.189], [5.058, 8.362, 17.98], [4.656, 7.613, 8.299], [2.22, 6.822, 9.103], [6.98, 9.832, 13.83], [5.761, 4.625, 12.314], [2.177, 0.62, 5.513], [10.296, 10.442, 8.795], [9.03, 2.286, 11.32], [1.949, 10.479, 11.884], [6.683, 1.399, 10.465], [8.821, 9.131, 5.436], [3.919, 3.954, 5.865], [5.776, 3.847, 7.913], [0.394, 7.495, 5.768], [2.238, 0.575, 7.121], [6.264, 9.827, 5.253], [5.951, 0.052, 10.96], [7.304, 8.705, 5.881], [3.391, 0.093, 12.603], [0.869, 5.848, 9.15], [9.466, 4.698, 18.175], [8.789, 0.555, 9.272], [6.549, 5.644, 9.969], [4.432, 6.736, 10.873], [2.801, 3.744, 10.003], [7.601, 5.665, 5.963], [6.919, 4.729, 8.717], [8.16, 1.958, 9.985], [5.243, 3.739, 14.951], [7.612, 5.646, 7.586], [3.815, 4.865, 9.298], [9.173, 5.46, 5.517], [9.894, 9.929, 12.226], [2.057, 3.175, 7.504], [10.387, 9.056, 5.924], [0.571, 9.562, 9.89], [5.102, 0.3, 5.909], [5.818, 5.964, 11.389], [5.566, 8.991, 8.259], [1.309, 4.386, 9.724], [0.725, 9.499, 11.502], [7.853, 7.036, 13.379], [7.103, 7.134, 5.426], [6.632, 7.006, 12.31], [1.957, 2.213, 5.091], [0.069, 6.62, 11.902], [1.336, 4.87, 5.607], [5.829, 9.461, 9.775], [9.183, 7.131, 12.496], [3.652, 9.186, 13.388], [10.369, 6.405, 10.302], [2.805, 2.151, 9.501], [3.889, 0.894, 16.652], [1.842, 5.548, 15.223], [2.346, 3.661, 14.362], [2.865, 5.621, 16.836], [1.277, 7.25, 21.415], [0.305, 4.356, 16.033], [2.099, 2.46, 17.036], [8.277, 5.884, 22.891], [10.027, 4.584, 22.52], [4.779, 2.0, 21.418], [4.779, 5.881, 22.887], [0.484, 3.333, 17.958], [8.154, 6.933, 19.359], [1.946, 1.782, 15.103], [3.904, 9.863, 15.432], [6.525, 9.833, 22.517], [6.53, 4.588, 22.518], [1.643, 4.354, 19.111], [6.494, 0.846, 18.817], [6.526, 8.361, 21.125], [8.287, 3.141, 15.206], [1.276, 1.999, 21.419], [1.42, 7.049, 19.223], [1.276, 8.69, 22.94], [8.275, 0.631, 22.894], [8.302, 1.177, 16.116], [9.992, 0.246, 18.772], [10.025, 9.835, 22.518], [3.028, 3.11, 21.133], [10.027, 3.111, 21.131], [8.274, 8.69, 22.937], [4.78, 3.441, 22.944], [7.672, 8.402, 14.245], [1.467, 10.154, 18.005], [4.683, 7.2, 19.15], [7.002, 4.843, 17.155], [4.774, 0.631, 22.89], [10.027, 8.36, 21.128], [3.027, 8.362, 21.128], [7.821, 10.303, 17.665], [8.276, 7.249, 21.412], [2.989, 5.683, 18.798], [7.91, 0.657, 14.109], [4.776, 7.249, 21.413], [3.028, 4.584, 22.52], [1.069, 1.771, 19.297], [1.278, 5.88, 22.888], [4.704, 1.857, 19.212], [6.446, 5.957, 18.718], [9.418, 6.843, 16.686], [6.445, 7.652, 17.471], [10.006, 6.668, 18.689], [3.975, 8.418, 16.788], [8.278, 3.442, 22.944], [9.877, 8.753, 18.291], [10.024, 5.832, 20.932], [3.455, 1.2, 13.803], [8.277, 1.998, 21.419], [3.34, 5.981, 13.853], [1.276, 3.438, 22.947], [3.019, 0.583, 20.933], [7.904, 5.737, 14.361], [3.027, 5.834, 20.933], [10.023, 0.582, 20.934], [2.885, 1.024, 18.444], [4.776, 8.689, 22.941], [6.524, 0.583, 20.933], [8.831, 4.921, 16.163], [4.833, 4.68, 18.56], [1.274, 0.63, 22.892], [6.529, 5.833, 20.93], [6.53, 3.112, 21.13], [3.025, 9.836, 22.518], [9.437, 1.176, 12.87], [7.885, 3.416, 9.226], [1.356, 7.48, 15.056], [5.167, 9.782, 18.684], [1.2, 3.585, 12.662], [0.478, 2.025, 13.735], [6.634, 1.966, 17.095], [5.812, 10.028, 14.898], [6.912, 4.036, 13.995], [8.275, 8.537, 16.891], [9.894, 1.682, 17.229], [0.642, 8.991, 16.339], [4.033, 4.218, 13.387], [6.693, 9.876, 12.24], [8.337, 1.568, 19.398], [1.842, 10.25, 15.286], [2.505, 7.647, 13.393], [5.408, 3.502, 16.902]]}, "structure_after_r2SCAN": {"cell_angstrom": [10.5, 10.5, 28.0], "elements": "O O O O O O O O O O Si O O Si O Si O Si Si Si O O Si O Si Si O O O O O O O O O Si Si Si Si O O O O Si Si Si Si O O O O O O Si O Si Si Si O Si Si O O O Si O O O O O O O Hf O O Hf O O O Hf Hf O Hf O Hf Hf Hf Hf O Hf O O Hf O O O Hf Hf Hf O O O O O O O O O O O O Hf Hf O Hf Hf O O O Hf O O Hf O O O O O Hf O O O O O O Hf O O Hf O O O O Hf Sc O O O Mg O O O Mg Mg O Sc Sc O O O Mg Sc", "tags": "000000101001100110010111001110000001011111110011010100101011101010111111111211222211112211212122112222211112221211221211111121212122122122112222111111111111111111", "positions_angstrom": [[5.554, 1.892, 6.029], [6.562, 4.452, 5.521], [10.26, 9.547, 7.466], [0.335, 1.472, 8.585], [4.855, 10.169, 7.394], [3.696, 0.195, 5.053], [0.567, 5.622, 12.782], [0.95, 10.071, 5.14], [1.125, 8.098, 11.925], [6.982, 8.707, 7.494], [5.445, 3.518, 6.323], [2.891, 3.788, 11.569], [4.396, 0.667, 11.27], [2.313, 3.588, 5.957], [0.058, 5.784, 7.732], [3.781, 6.567, 9.291], [9.362, 10.349, 15.612], [0.138, 5.9, 6.118], [1.889, 1.726, 8.189], [4.837, 8.77, 17.779], [4.656, 7.613, 8.299], [2.188, 6.861, 9.056], [6.886, 10.129, 13.748], [5.715, 4.821, 12.27], [2.177, 0.62, 5.513], [10.296, 10.442, 8.795], [9.067, 2.34, 11.231], [1.899, 10.676, 11.784], [6.677, 1.486, 10.338], [8.821, 9.131, 5.436], [3.919, 3.954, 5.865], [5.776, 3.847, 7.913], [0.394, 7.495, 5.768], [2.238, 0.575, 7.121], [6.264, 9.827, 5.253], [5.879, 0.193, 10.852], [7.304, 8.705, 5.881], [3.353, 0.384, 12.456], [0.843, 5.897, 9.15], [9.304, 5.13, 18.015], [8.787, 0.564, 9.234], [6.528, 5.685, 9.927], [4.37, 6.795, 10.813], [2.774, 3.793, 9.959], [7.601, 5.665, 5.963], [6.919, 4.729, 8.717], [8.185, 1.99, 9.921], [5.108, 4.055, 14.875], [7.612, 5.646, 7.586], [3.78, 4.898, 9.223], [9.173, 5.46, 5.517], [9.869, 10.067, 12.189], [2.057, 3.175, 7.504], [10.387, 9.056, 5.924], [0.572, 9.565, 9.869], [5.102, 0.3, 5.909], [5.791, 6.115, 11.311], [5.566, 8.991, 8.259], [1.27, 4.43, 9.712], [0.703, 9.643, 11.476], [7.776, 7.33, 13.234], [7.103, 7.134, 5.426], [6.595, 7.244, 12.127], [1.957, 2.213, 5.091], [0.029, 6.811, 11.869], [1.336, 4.87, 5.607], [5.804, 9.507, 9.757], [9.144, 7.379, 12.405], [3.682, 9.497, 13.268], [10.356, 6.496, 10.285], [2.786, 2.189, 9.496], [3.666, 1.337, 16.39], [1.648, 5.857, 15.008], [2.242, 3.946, 14.251], [2.633, 5.937, 16.654], [1.072, 7.69, 21.202], [0.106, 4.735, 15.863], [1.954, 2.896, 16.904], [8.072, 6.324, 22.678], [9.822, 5.025, 22.306], [4.575, 2.441, 21.205], [4.575, 6.322, 22.674], [0.305, 3.757, 17.78], [7.955, 7.392, 19.143], [1.928, 2.096, 15.021], [3.828, 10.233, 15.269], [6.32, 10.274, 22.304], [6.325, 5.028, 22.305], [1.449, 4.761, 18.962], [6.321, 1.253, 18.607], [6.321, 8.801, 20.912], [8.162, 3.493, 15.075], [1.072, 2.439, 21.206], [1.224, 7.482, 19.007], [1.071, 9.13, 22.727], [8.07, 1.072, 22.681], [8.126, 1.589, 15.938], [9.811, 0.665, 18.562], [9.82, 10.276, 22.305], [2.823, 3.551, 20.92], [9.823, 3.551, 20.918], [8.069, 9.131, 22.724], [4.576, 3.881, 22.731], [7.601, 8.695, 14.108], [1.291, 10.606, 17.732], [4.471, 7.65, 18.962], [6.818, 5.226, 17.018], [4.569, 1.072, 22.677], [9.822, 8.801, 20.915], [2.822, 8.802, 20.915], [7.683, 10.7, 17.5], [8.072, 7.689, 21.199], [2.771, 6.1, 18.6], [7.749, 1.012, 13.918], [4.571, 7.69, 21.2], [2.824, 5.025, 22.307], [0.881, 2.17, 19.103], [1.073, 6.32, 22.675], [4.526, 2.312, 18.958], [6.252, 6.397, 18.525], [9.2, 7.246, 16.481], [6.232, 8.084, 17.272], [9.808, 7.109, 18.487], [3.739, 8.774, 16.595], [8.073, 3.882, 22.731], [9.726, 9.171, 18.052], [9.82, 6.272, 20.719], [3.428, 1.51, 13.63], [8.072, 2.439, 21.206], [3.235, 6.266, 13.721], [1.072, 3.879, 22.734], [2.815, 1.023, 20.72], [7.759, 6.043, 14.219], [2.822, 6.274, 20.72], [9.818, 1.023, 20.721], [2.697, 1.44, 18.264], [4.572, 9.13, 22.728], [6.32, 1.024, 20.72], [8.644, 5.313, 16.023], [4.633, 5.144, 18.407], [1.069, 1.071, 22.679], [6.324, 6.274, 20.717], [6.325, 3.552, 20.917], [2.821, 10.277, 22.305], [9.442, 1.323, 12.842], [7.924, 3.458, 9.175], [1.212, 7.802, 14.875], [4.922, 10.234, 18.408], [1.12, 3.777, 12.545], [0.432, 2.265, 13.648], [6.456, 2.362, 16.909], [5.795, 10.314, 14.906], [6.782, 4.308, 13.912], [8.096, 8.946, 16.68], [9.711, 2.104, 17.061], [0.503, 9.383, 16.096], [3.934, 4.492, 13.304], [6.536, 10.064, 12.187], [8.144, 2.009, 19.188], [1.771, 10.538, 15.024], [2.515, 7.979, 13.344], [5.188, 3.881, 16.826]]}, "run_times": ["melt and quench of 2 cells with the learned potential PET-MAD, 64 runs (162 atoms): 2,001 to 4,975 s each on 4 vCPUs (AMD EPYC, Intel Xeon).", "r²SCAN relaxation, 128 runs (162 atoms): 108 to 693 s each on 16 vCPUs (AMD EPYC, Intel Xeon).", "HSE06 single point, 4 runs (162 atoms): 415 to 692 s each on 16 vCPUs (AMD EPYC)."]}